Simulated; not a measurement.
{"formula": "Cu2O(PO4)", "space_group": "Pnnm", "property": "electric field gradients and quadrupole couplings", "method": {"name": "r²SCAN", "program": "dft", "known_error": "In our tests on 74 crystals, none a known magnet or with a U, 83 quadrupole couplings lay typically 10% from the measured ones, but small ones can be far off, and in four salts with nearly degenerate d orbitals Fe's Mössbauer splittings were mostly 1.6 to 3 times too large."}, "notes": ["The gradients are for atoms at rest. Vzz is the tensor's principal value of largest size. A coupling is the size of eQVzz/h, for the isotope's tabulated quadrupole moment Q (Stone, IAEA, INDC(NDS)-0833, 2021). A site's number counts its element's sites in the structure's order.", "The gradients are those of the magnetic state, whose order, uneven filling of the orbitals or slight distortion can give a site a gradient or an asymmetry that the structure's symmetry forbids. Where it makes a site's atoms differ, the largest is given. An NQR line leaves out the hyperfine field of that order, which would split it.", "The remaining notes are on the crystal's structure and ground state.", "r²SCAN can choose the wrong magnetic order, or give one to a crystal that really has none."], "caution": "Some of these results are doubtful; see the notes after them.", "structure": {"cell": {"a": 7.959, "b": 8.49, "c": 5.682}, "sites": [["Cu", "4e", 0, 0, 0.246], ["Cu", "4g", 0.3485, 0.1118, 0], ["P", "4g", 0.2732, 0.7482, 0], ["O", "4g", 0.1198, 0.0827, 0], ["O", "4g", 0.3705, 0.5852, 0], ["O", "4g", 0.4075, 0.8816, 0], ["O", "8h", 0.1686, 0.7578, 0.2226]], "relaxed_in": "r²SCAN", "starting_structure": "a calculated one from the Alexandria database"}, "values": {"sites": {"Cu1": {"Vzz_1e21_V_per_m2": -18.5, "asymmetry": 0.12, "Vzz_axis": "at 88° to its shortest bond (to O)", "isotope": "63Cu", "quadrupole_coupling_size_MHz": 98.6, "highest_NQR_line_MHz": 49.4}, "Cu2": {"Vzz_1e21_V_per_m2": 21.9, "asymmetry": 0.36, "Vzz_axis": "towards a neighbouring O", "isotope": "63Cu", "quadrupole_coupling_size_MHz": 117, "highest_NQR_line_MHz": 59.5}, "P": {"Vzz_1e21_V_per_m2": 3.9, "asymmetry": 0.8}, "O1": {"Vzz_1e21_V_per_m2": -15.7, "asymmetry": 0.23, "isotope": "17O", "quadrupole_coupling_size_MHz": 9.71, "highest_NQR_line_MHz": 2.88}, "O2": {"Vzz_1e21_V_per_m2": -10.1, "asymmetry": 0.66, "isotope": "17O", "quadrupole_coupling_size_MHz": 6.28, "highest_NQR_line_MHz": 1.76}, "O3": {"Vzz_1e21_V_per_m2": -10.8, "asymmetry": 0.65, "isotope": "17O", "quadrupole_coupling_size_MHz": 6.66, "highest_NQR_line_MHz": 1.87}, "O4": {"Vzz_1e21_V_per_m2": 8.81, "asymmetry": 0.97, "isotope": "17O", "quadrupole_coupling_size_MHz": 5.46, "highest_NQR_line_MHz": 1.45}}}, "ground_state": {"method": "r²SCAN", "program": "dft", "energy_above_hull_meV_per_atom": 38, "magnetic_order": "antiferromagnetic"}, "notes_on_the_results": {"notes": ["By Löwdin's projections, Cu1's d orbitals hold 9.17 electrons, and dxy + dx²−y² − (dxz + dyz)/2 − dz² is −0.67, with z along the axis of Vzz; Cu2's d orbitals hold 9.20 electrons, and dxy + dx²−y² − (dxz + dyz)/2 − dz² is +0.63, with z along the axis of Vzz. These counts move charge from anions to cations, so they compare only between sites with like neighbours, and to about 0.03 electron. A positive imbalance makes Vzz more positive, but uneven p orbitals, which aren't counted, often outweigh it.", "Where the asymmetry is near 1, Vzz's sign and axis say little.", "The remaining notes are on the crystal's structure and ground state.", "In its magnetic order, a distortion shifts atoms by up to 0.01 Å, which is averaged out in the structure that is given.", "Without a U, the gap in r²SCAN of a compound with moments on an open d shell can be several times too narrow."]}, "run_times": {"this_property": ["r²SCAN single point with electric field gradients (64 atoms, 64 k-points, spin-polarised): 6.2 min on 16 vCPUs (AMD EPYC).", "r²SCAN single point (64 atoms, 64 k-points, spin-polarised): 11 min on 16 vCPUs (AMD EPYC).", "Together these used 4.7 vCPU-hours."]}}